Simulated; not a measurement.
{"formula": "AgSeO3", "space_group": "C2/m", "property": "barrier to an ion's migration", "of": {"ion": "Ag", "charge": 2, "mechanism": "interstitial", "path": "the easiest"}, "method": {"name": "a search for hops in the learned potential PET-OMat, which gave no path to be calculated in r²SCAN+rVV10", "program": "UPET 0.3.1 and ASE 3.30", "known_error": "For insulators' own interstitials we have compared only four barriers with measurements, and plain r²SCAN was 0.2 to 0.4 eV too low for F in three fluorites, and 0.06 for Ag in AgBr; none of those tests was on a magnet."}, "notes": ["Within one search, any second potential only recalculates the energies, with no atom moved, and its figures aren't given here.", "The remaining notes are on the crystal's structure and ground state.", "Without a U, the gap in r²SCAN+rVV10 of a compound with moments on an open d shell can be several times too narrow.", "r²SCAN+rVV10 can choose the wrong magnetic order, or give one to a crystal that really has none."], "caution": "Some of these results are doubtful; see the notes after them.", "values": {"barrier_eV": null}, "structure": {"cell": {"a": 6.385, "b": 7.591, "c": 7.249, "beta": 117.92}, "sites": [["Ag", "4e", 0.25, 0.25, 0], ["Se", "4i", 0.1647, 0, 0.3554], ["O", "4i", 0.1286, 0, 0.848], ["O", "8j", 0.2728, 0.1787, 0.2915]], "relaxed_in": "r²SCAN+rVV10", "starting_structure": "a calculated one, made by putting other elements into a structure from the Materials Project or the Crystallography Open Database and relaxing it with the learned potential PET-OMat"}, "ground_state": {"method": "r²SCAN+rVV10", "program": "dft", "energy_above_hull_meV_per_atom": 56, "magnetic_order": "antiferromagnetic"}, "notes_on_the_results": {"notes": ["No barrier is given, since the perfect crystal is unstable in the learned potential PET-OMat: relaxed from small random shifts, its atoms end up to 0.5 Å from their sites, and its energy falls by 9 meV per atom, which is too far for the search to follow hops between those sites. That rests on structures that the potential relaxed and DFT didn't.", "The remaining notes are on the crystal's structure and ground state.", "Another structure of this formula, one built by analogy in space group Pnma, lies 36 meV per atom below the crystal."]}, "run_times": {"this_property": ["The learned potential PET-OMat, relaxations and nudged elastic bands for an interstitial's hops, unfinished (81 atoms): 18 s on 16 vCPUs (Intel Xeon)."]}}